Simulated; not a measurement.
{"series": "Responses to fields and strains: HfO2 with n Be on cation sites and n anion vacancies, in a cell of 32 formula units, stress-free", "what_changes": "the number n", "about": "These values are gathered from the members' own records, and the series may have further members that aren't given here. A pair of members is compared in the methods that have both. The methods disagree on it if two put it in opposite orders, each by more than any stated margin, and it's otherwise too close to tell if one is within that margin. Signs are counted likewise. A percentage is null where the mean size is within the margin. Agreement between methods doesn't show that they're right.", "quantities": [{"quantity": "the polar phase's mean static permittivity", "methods_and_checks": ["DFT, for one domain at 0 K, from structures that the learned potential PET-MAD proposed. Each functional has its own relaxations. Against measurements, the static permittivity of stress-free cells in r²SCAN+rVV10 had errors of −31 to +145% (8 values) in HfO2 and its alloys and −11 to +27% (6 values) in ZrO2 and its alloys."], "members": [{"member": "n = 0 (Hf32O64)", "r²SCAN+rVV10": 20.9, "r²SCAN": 21.6, "PBEsol": 22.3, "LDA": 21.1, "HSE06": 20.8}, {"member": "n = 1 (Hf31BeO63)", "r²SCAN+rVV10": 20.9, "r²SCAN": 21.7, "PBEsol": 22.3, "LDA": 21.1, "HSE06": 21.0}, {"member": "n = 2 (Hf30Be2O62)", "r²SCAN+rVV10": 21.0, "r²SCAN": 21.7, "PBEsol": 22.2, "LDA": 21.1, "HSE06": 21.1}, {"member": "n = 3 (Hf29Be3O61)", "note": "In every method the polar cell lies 25 to 28% of the way from the pure phase to the tetragonal phase, so its piezoelectric constants can be far from an undistorted one's. Of two searches for the stress-free polar phase, before any neutral vacancy was added, the less distorted cell was kept, which lay 26% of the way to another phase or variant. The other, at 36%, was 3 meV per formula unit lower in r²SCAN+rVV10.", "r²SCAN+rVV10": 22.0, "r²SCAN": 22.6, "PBEsol": 23.0, "LDA": 22.2, "HSE06": 22.1}], "agreement": {"margin": 0.2, "all methods": {"on_each_member's_sign": {"agree": 4, "disagree": 0}, "on_each_pair's_order": {"agree": 3, "disagree": 0, "too_close_to_tell": 3}}, "r²SCAN against r²SCAN+rVV10": {"on_each_member's_sign": {"agree": 4, "disagree": 0}, "on_each_pair's_order": {"agree": 3, "disagree": 0, "too_close_to_tell": 3}, "mean_difference": 0.7, "mean_absolute_difference_as_percent_of_the_mean_size": 3.3, "mean_absolute_difference_in_changes_between_members_as_percent_of_their_mean_size": 17.6}, "PBEsol against r²SCAN+rVV10": {"on_each_member's_sign": {"agree": 4, "disagree": 0}, "on_each_pair's_order": {"agree": 3, "disagree": 0, "too_close_to_tell": 3}, "mean_difference": 1.25, "mean_absolute_difference_as_percent_of_the_mean_size": 5.9, "mean_absolute_difference_in_changes_between_members_as_percent_of_their_mean_size": 41.2}, "LDA against r²SCAN+rVV10": {"on_each_member's_sign": {"agree": 4, "disagree": 0}, "on_each_pair's_order": {"agree": 3, "disagree": 0, "too_close_to_tell": 3}, "mean_difference": 0.175, "mean_absolute_difference_as_percent_of_the_mean_size": 0.8, "mean_absolute_difference_in_changes_between_members_as_percent_of_their_mean_size": 8.8}, "HSE06 against r²SCAN+rVV10": {"on_each_member's_sign": {"agree": 4, "disagree": 0}, "on_each_pair's_order": {"agree": 3, "disagree": 0, "too_close_to_tell": 3}, "mean_difference": 0.05, "mean_absolute_difference_as_percent_of_the_mean_size": 0.5, "mean_absolute_difference_in_changes_between_members_as_percent_of_their_mean_size": 17.6}}}, {"quantity": "the polar phase's e33, in C/m²", "methods_and_checks": ["DFT, for one domain at 0 K, from structures that the learned potential PET-MAD proposed. Each functional has its own relaxations. Signs are for an axis along the polarisation, as counted from the fluorite structure. This quantity wasn't checked against measurements in HfO2 or ZrO2."], "members": [{"member": "n = 0 (Hf32O64)", "r²SCAN+rVV10": -1.4, "r²SCAN": -1.27, "PBEsol": -1.34, "LDA": -1.47, "HSE06": -1.3}, {"member": "n = 1 (Hf31BeO63)", "r²SCAN": -1.56, "PBEsol": -1.61, "LDA": -1.73, "HSE06": -1.59}, {"member": "n = 2 (Hf30Be2O62)", "r²SCAN": -1.1, "PBEsol": -1.1, "LDA": -1.19, "HSE06": -1.11}, {"member": "n = 3 (Hf29Be3O61)", "note": "In every method the polar cell lies 25 to 28% of the way from the pure phase to the tetragonal phase, so its piezoelectric constants can be far from an undistorted one's. Of two searches for the stress-free polar phase, before any neutral vacancy was added, the less distorted cell was kept, which lay 26% of the way to another phase or variant. The other, at 36%, was 3 meV per formula unit lower in r²SCAN+rVV10.", "r²SCAN": -0.74, "PBEsol": -0.75, "LDA": -0.73, "HSE06": -0.78}]}, {"quantity": "the polar phase's d33 with its plane clamped, in pm/V", "methods_and_checks": ["DFT, for one domain at 0 K, from structures that the learned potential PET-MAD proposed. Each functional has its own relaxations. Signs are for an axis along the polarisation, as counted from the fluorite structure. This quantity wasn't checked against measurements in HfO2 or ZrO2."], "members": [{"member": "n = 0 (Hf32O64)", "r²SCAN+rVV10": -3.42, "r²SCAN": -3.1, "PBEsol": -3.42, "LDA": -3.64, "HSE06": -3.11}, {"member": "n = 1 (Hf31BeO63)", "r²SCAN": -4.14, "PBEsol": -4.51, "LDA": -4.68, "HSE06": -4.2}, {"member": "n = 2 (Hf30Be2O62)", "r²SCAN": -2.83, "PBEsol": -2.96, "LDA": -3.05, "HSE06": -2.86}, {"member": "n = 3 (Hf29Be3O61)", "note": "In every method the polar cell lies 25 to 28% of the way from the pure phase to the tetragonal phase, so its piezoelectric constants can be far from an undistorted one's. Of two searches for the stress-free polar phase, before any neutral vacancy was added, the less distorted cell was kept, which lay 26% of the way to another phase or variant. The other, at 36%, was 3 meV per formula unit lower in r²SCAN+rVV10.", "r²SCAN": -2.13, "PBEsol": -2.21, "HSE06": -2.34}]}, {"quantity": "the tetragonal phase's mean static permittivity", "methods_and_checks": ["DFT, for one domain at 0 K, from structures that the learned potential PET-MAD proposed. Each functional has its own relaxations. Against measurements, the static permittivity of stress-free cells in r²SCAN+rVV10 had errors of −31 to +145% (8 values) in HfO2 and its alloys and −11 to +27% (6 values) in ZrO2 and its alloys."], "members": [{"member": "n = 0 (Hf32O64)", "r²SCAN+rVV10": 79.6, "r²SCAN": 122.1, "PBEsol": 85.4, "LDA": 56.2, "HSE06": 81.3}, {"member": "n = 1 (Hf31BeO63)", "note": "In every method the tetragonal cell has distorted with the cell's own period, and only 44 to 63% of the Hf and Zr that could have eight bonds keep them. That can halve its permittivity. In r²SCAN+rVV10 the tetragonal cell would deform if it were wholly free, so its permittivity is only that of a held cell. The other methods weren't tested for that.", "PBEsol": 39.3, "LDA": 33.2, "HSE06": 34.0}, {"member": "n = 2 (Hf30Be2O62)", "note": "In every method the tetragonal cell has distorted with the cell's own period, and only 44 to 53% of the Hf and Zr that could have eight bonds keep them. That can halve its permittivity.", "r²SCAN+rVV10": 31.1, "r²SCAN": 31.7, "PBEsol": 34.8, "LDA": 29.2, "HSE06": 31.0}, {"member": "n = 3 (Hf29Be3O61)", "note": "In every method the tetragonal cell has distorted with the cell's own period, and only 33 to 39% of the Hf and Zr that could have eight bonds keep them. That can halve its permittivity.", "r²SCAN+rVV10": 28.1, "r²SCAN": 29.5, "PBEsol": 27.1, "LDA": 25.3, "HSE06": 26.9}]}, {"quantity": "the monoclinic phase's mean static permittivity", "methods_and_checks": ["DFT, for one domain at 0 K, from structures that the learned potential PET-MAD proposed. Each functional has its own relaxations. Against measurements, the static permittivity of stress-free cells in r²SCAN+rVV10 had errors of −31 to +145% (8 values) in HfO2 and its alloys and −11 to +27% (6 values) in ZrO2 and its alloys."], "members": [{"member": "n = 0 (Hf32O64)", "r²SCAN+rVV10": 17.3, "r²SCAN": 17.6, "PBEsol": 18.2, "LDA": 17.5, "HSE06": 17.0}, {"member": "n = 1 (Hf31BeO63)", "r²SCAN+rVV10": 16.9, "r²SCAN": 17.3, "PBEsol": 17.9, "LDA": 17.1, "HSE06": 16.7}, {"member": "n = 2 (Hf30Be2O62)", "r²SCAN+rVV10": 16.0, "r²SCAN": 16.3, "PBEsol": 16.9, "LDA": 16.1, "HSE06": 15.7}, {"member": "n = 3 (Hf29Be3O61)", "r²SCAN+rVV10": 15.8, "r²SCAN": 16.2, "PBEsol": 16.7, "LDA": 16.0, "HSE06": 15.6}], "agreement": {"margin": 0.2, "all methods": {"on_each_member's_sign": {"agree": 4, "disagree": 0}, "on_each_pair's_order": {"agree": 5, "disagree": 0, "too_close_to_tell": 1}}, "r²SCAN against r²SCAN+rVV10": {"on_each_member's_sign": {"agree": 4, "disagree": 0}, "on_each_pair's_order": {"agree": 5, "disagree": 0, "too_close_to_tell": 1}, "mean_difference": 0.35, "mean_absolute_difference_as_percent_of_the_mean_size": 2.1, "mean_absolute_difference_in_changes_between_members_as_percent_of_their_mean_size": 7.4}, "PBEsol against r²SCAN+rVV10": {"on_each_member's_sign": {"agree": 4, "disagree": 0}, "on_each_pair's_order": {"agree": 5, "disagree": 0, "too_close_to_tell": 1}, "mean_difference": 0.925, "mean_absolute_difference_as_percent_of_the_mean_size": 5.6, "mean_absolute_difference_in_changes_between_members_as_percent_of_their_mean_size": 5.6}, "LDA against r²SCAN+rVV10": {"on_each_member's_sign": {"agree": 4, "disagree": 0}, "on_each_pair's_order": {"agree": 5, "disagree": 0, "too_close_to_tell": 1}, "mean_difference": 0.175, "mean_absolute_difference_as_percent_of_the_mean_size": 1.1, "mean_absolute_difference_in_changes_between_members_as_percent_of_their_mean_size": 5.6}, "HSE06 against r²SCAN+rVV10": {"on_each_member's_sign": {"agree": 4, "disagree": 0}, "on_each_pair's_order": {"agree": 5, "disagree": 0, "too_close_to_tell": 1}, "mean_difference": -0.25, "mean_absolute_difference_as_percent_of_the_mean_size": 1.5, "mean_absolute_difference_in_changes_between_members_as_percent_of_their_mean_size": 7.4}}}]}